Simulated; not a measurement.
{"formula": "TiSn2O4", "space_group": "P4_2/mbc", "property": "point defect", "of": {"defect": "V on Ti's site"}, "method": {"name": "r²SCAN supercell at one k-point, searched from several starting structures in PBEsol, relaxed in VASP, given its energies by single points in our DFT code, corrected for its size, and set against HSE06's band edges", "program": "VASP 6.6.1 for the supercells' structures, with our DFT code for their energies, our DFT code for the band edges and the permittivity, and pydefect 0.10.1 for the correction", "known_error": "Twenty-nine levels of Ti to Cu, nearly all in tetrahedral semiconductors, were 0.2 eV from measured ones on average, but both in gaps of over 3.5 eV were 0.8 too high; formation energies were 0.5 eV off for Schottky and Frenkel pairs, nearly all in halides, and a like calculation of neutral oxygen vacancies was 0.8 eV off. All those tests but the oxygen vacancies' had VASP's energies for the supercells, and not our DFT code's. The cells weren't relaxed again in our DFT code, which would usually change the energies only slightly. A capture's relaxation and emission peak are more sensitive to that."}, "notes": ["Charges from +1 to −3 were calculated, in a supercell of 56 atoms whose images lie 10.4 Å apart. There, at one mean-value k-point, away from Γ, VASP relaxed 23 defect structures with PBEsol, and then, with r²SCAN, the best at each charge that the defect held. A relaxation stops, often at its first step in the second functional, once it is predicted to gain under 4 meV more in the first or 8 meV in the second, and that gain is counted. One that runs out of steps may have up to 50 meV left. The size correction (after Kumagai and Oba) uses a static permittivity of 22 to over 200 by axis.", "Where V has a partly filled d or f shell, its levels are less sure, since r²SCAN misplaces such a shell.", "Only the nearest neighbours are listed, so longer bonds may be left out.", "The remaining notes are on the crystal's structure and ground state.", "The gap in r²SCAN is typically 20 to 30% too narrow, by our tests."], "values": {"host_band_gap_eV": 1.96, "stable_charges": [1, 0, -1], "transition_levels": [{"charges": "+1/0", "above_valence_band_eV": 0.35, "below_conduction_band_eV": 1.61}, {"charges": "0/-1", "above_valence_band_eV": 0.92, "below_conduction_band_eV": 1.03}], "formation_energy_with_fermi_level_at_valence_band_top_eV": {"+1": -0.17, "0": 0.18, "-1": 1.1}, "formation_energy_with_fermi_level_in_mid_gap_eV": 0.12, "growth_for_these_energies": {"favours_the_defect": "most", "chemical_potentials_from_elements_at_0_K_eV": {"V": -2.45, "Ti": -4.37}, "in_equilibrium_with": ["the phases into which the crystal would decompose, in its place", "elemental Sn", "solid SnO₂ from the Materials Project", "solid V₃O₅ from the Materials Project"]}, "unpaired_electrons": {"+1": 0, "0": 1, "-1": 2}, "capture_of_a_carrier": {"charge_before": 0, "captures": "electron", "zero_phonon_line_eV": 1.04, "relaxation_energy_eV": null, "mean_phonon_energy_meV": null, "huang_rhys_factor": null, "classical_barrier_to_nonradiative_capture_eV": null, "emission_peak_if_radiative_eV": null, "emission_width_at_300_K_eV": null}}, "structure": {"cell": {"a": 8.535, "c": 5.922}, "sites": [["Ti", "4d", 0, 0.5, 0.25], ["Sn", "8h", 0.148, 0.1633, 0], ["O", "8g", 0.3366, 0.8366, 0.25], ["O", "8h", 0.0979, 0.6191, 0]], "relaxed_in": "r²SCAN", "starting_structure": "a calculated one from the Materials Project"}, "ground_state": {"method": "r²SCAN", "program": "our DFT code", "energy_above_hull_meV_per_atom": 23, "magnetic_order": "none"}, "notes_on_the_results": {"notes": ["Aligned by the mean electrostatic potential, HSE06's valence-band top lies 0.26 eV below r²SCAN's, and its conduction-band bottom 0.51 eV above r²SCAN's, whose gap is 1.19 eV with the supercell's settings. These values leave out spin–orbit coupling, which hardly changes the ground state's gap. Unless it is said below, a deep level stays put while those edges move, so its depth changes by that edge's shift.", "The formation energies and levels are from single points in our DFT code with r²SCAN, at the same k-point, on the structures that VASP relaxed: the perfect cell's and the defect's at charges of +1, 0 and −1. The elements' energies are our DFT code's too, as the chemical potentials are. The structures, the spins, the orbitals that decide which states count and the relaxation that follows a capture are VASP's. So are r²SCAN's own gap and band edges above, and the energy by which the perfect crystal traps a carrier, which therefore compares only roughly with the energies here.", "At a charge of +1, it has 6 O at 1.89 to 1.94 Å, where Ti had 6 O at 1.98 Å. At a charge of 0, with one unpaired electron and 86% of the atoms' spin on one V, it has 6 O at 1.90 to 2.02 Å, where Ti had 6 O at 1.98 Å. At a charge of −1, with two unpaired electrons and 91% of the atoms' spin on one V, it has 6 O at 1.96 to 2.09 Å, where Ti had 6 O at 1.98 Å.", "These energies put the crystal 23 meV per atom above its competing phases of other formulas, which is within the functional's error, so it is taken as level with them, which narrows the chemical potentials' range or fixes them.", "At a charge of 0 the defect can capture an electron from the conduction-band bottom, which frees 1.04 eV. The energy that the atoms then give to phonons is uncertain, since before they move the captured carrier may lie partly in a band, so it isn't given, and nor is what follows from it. Any error in HSE06's gap passes into these energies. Transitions within V's own d or f shells weren't calculated. The electron is taken from its band's edge, though by this method it first traps itself in this crystal, by 0.31 eV, which would lower the zero-phonon line by as much.", "O₂ is taken as no richer than at 1000 K and 1 bar, and all else is at 0 K. With the Fermi level less than 0.17 eV above the valence-band top, or less than 0.86 eV below the conduction-band bottom, its energy is below zero, so it would form until it had pushed the Fermi level back."]}, "run_times": {"this_property": ["Our DFT code, r²SCAN single point, 5 runs: from 16 s (28 atoms, 24 k-points) to 98 s (56 atoms, 1 k-point, spin-polarised, charged cell) on 4 vCPUs (Intel Xeon), summing to 3.6 min.", "Our DFT code, HSE06 single point with band energies (28 atoms, 54 k-points, bands at 1 k-point): 4.2 min on 16 vCPUs (AMD EPYC).", "Our DFT code, r²SCAN single point with band energies (28 atoms, 54 k-points, bands at 4 k-points): 20 s on 4 vCPUs (AMD EPYC).", "Our DFT code, r²SCAN DFPT Γ-point phonons, permittivity and Born charges with their ground state (28 atoms, 54 k-points, further k-points of its own for the field's response): 3.7 min on 16 vCPUs (AMD EPYC).", "Our DFT code, r²SCAN DFPT Γ-point phonons with their ground state (28 atoms, 192 k-points): 12 min on 16 vCPUs (Intel Xeon).", "pydefect, finite-size charge corrections, 24 runs: 2 to 4 s each on 4 vCPUs, summing to 67 s.", "Its runs, timed or not, include those on the perfect crystal, and any on an element, but not those behind its hull of competing phases."]}}